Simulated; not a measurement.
{"formula": "Cd0.979Sr0.021S", "space_group": "P6_3mc", "property": "random alloy", "of": {"alloy": "Cd1-xSrxS", "x": 0.021}, "method": {"name": "r²SCAN+rVV10 on a special quasirandom cell of 96 atoms, at 0 K and without the entropy of mixing; the gap is HSE06's without spin–orbit coupling, self-consistent on one k-point, plus what a dense mesh adds in the end members, and with degenerate band edges averaged", "program": "The DFT code, and icet 4.0 for the arrangement", "known_error": "In our tests on 14 alloys of tetrahedral semiconductors, the gap (with spin–orbit coupling, where that was calculated) was on average 0.2 eV narrower than the measured one (mostly at low temperature)."}, "notes": ["In our tests two codes' mixing energies differed by up to 1.3 meV per atom, which here would be 0.13 eV in the interaction parameter.", "The cell holds a single Sr atom, so it shows an isolated impurity and no clusters.", "The distances are means over each shared site's 4 nearest atoms."], "values": {"band_gap_eV": 2.26, "band_gap_with_spin_orbit_eV": 2.25, "gap_type": "direct", "valence_top_at": "Γ", "conduction_bottom_at": "Γ", "bowing_at_this_x_eV": null, "end_members_gaps_in_this_structure_eV": {"CdS": 2.23}, "mixing_energy_meV_per_atom": 6.4, "interaction_parameter_eV_per_shared_site": 0.626, "formation_energy_eV_per_atom": -0.811, "density_g_per_cm3": 4.74, "volume_Å3_per_atom": 25.22, "volume_above_vegards_law_percent": 0.0, "mean_nearest_neighbour_distances_Å": {"Cd–S": 2.54, "Sr–S": 2.82}}, "structure": {"cell": {"a": 4.16, "c": 6.733}, "sites": [[{"Cd": 0.979, "Sr": 0.021}, "2b", "1/3", "2/3", 0], ["S", "2b", "1/3", "2/3", 0.378]], "relaxed_in": "r²SCAN+rVV10", "starting_structure": "one between the relaxed CdS and SrS, both begun in the structure of CdS, which is a measured one from the Crystallography Open Database"}, "ground_state": {"method": "r²SCAN+rVV10", "program": "dft", "energy_above_hull_meV_per_atom": 10}, "notes_on_the_results": {"notes": ["The bowing has no value, since the end members' structures differ too much. Taken as they stand, the gaps would give −0.03 eV.", "In the form that it relaxes to, SrS has a gap of 3.75 eV.", "SrS relaxes far from this structure, into space group P6_3/mmc, and the mixing energy and Vegard's law are taken from that form.", "Among measured and predicted phases the hull is of CdS (P6_3mc) and SrS (Fm-3m), and lies 4 meV per atom below those end members.", "The structure is the supercell's average, in CdS's symmetry, and the atoms lie up to 0.34 Å from its sites. A learned potential took the relaxation's first steps, and DFT finished it.", "The formation energy is relative to hcp Cd, fcc Sr (ferromagnetic in r²SCAN+rVV10, unlike the real metal; the moments lower that metal by about 8 meV per Sr atom) and orthorhombic S₈."]}, "run_times": {"this_property": ["r²SCAN+rVV10 single point, 2 runs (4 atoms): 6 s (144 k-points, spin-polarised) and 7 s (486 k-points) on 4 vCPUs (AMD EPYC).", "r²SCAN+rVV10 relaxation (4 atoms, 144 k-points, 5 steps): 4 s on 4 vCPUs (AMD EPYC 9R45).", "r²SCAN+rVV10 single point with band energies, 2 runs (4 atoms, 144 k-points): 6 s (bands at 3 k-points) and 7 s (bands at 64 k-points) on 4 vCPUs (AMD EPYC).", "The learned potential PET-MAD, first guess at the structure, which DFT may not use (4 atoms): 12 s on 4 vCPUs (AMD EPYC).", "r²SCAN+rVV10 single point, 4 runs (4 atoms): from 6 s (192 k-points) to 9 s (75 k-points, spin-polarised) on 4 vCPUs (AMD EPYC), summing to 29 s.", "r²SCAN+rVV10 relaxation, 5 runs (4 atoms): from 5 s (4×4×4 k-mesh, 2 steps) to 11 s (448 k-points, 3 steps) on 4 vCPUs (AMD EPYC), summing to 40 s.", "r²SCAN+rVV10 relaxation (96 atoms, 2×2×2 k-mesh, 5 steps): 2.3 min on 16 vCPUs (AMD EPYC).", "r²SCAN+rVV10 single point with band energies, 4 runs (4 atoms): from 5 s (100 k-points, bands at 3 k-points) to 8 s (100 k-points, bands at 58 k-points) on 4 vCPUs (AMD EPYC), summing to 23 s.", "r²SCAN+rVV10 single point with band energies (96 atoms, 1 k-point, bands at 1 k-point): 24 s on 16 vCPUs (AMD EPYC).", "The learned potential PET-MAD, relaxations of the shaken end members, with the choice of their supercell (96 atoms): 38 s on 4 vCPUs (AMD EPYC).", "HSE06 single point with band energies, 4 runs (4 atoms, bands at 3 k-points): from 7 s (4×4×4 k-mesh) to 16 s (144 k-points) on 16 vCPUs (AMD EPYC), summing to 52 s.", "icet and the learned potential PET-MAD, search for a special quasirandom structure, and its relaxation to start DFT from (96 atoms): 54 s on 4 vCPUs (AMD EPYC).", "r²SCAN+rVV10+SOC single point with band energies, 2 runs (4 atoms, 24 k-points, bands at 3 k-points): 9 to 10 s each on 4 vCPUs (AMD EPYC).", "HSE06 single point with unfolded bands (96 atoms, 1 k-point, bands at 1 k-point): 17 min on 32 vCPUs (AMD EPYC).", "Together these used 10 vCPU-hours.", "Its runs, timed or not, include those on its pure end members."]}}